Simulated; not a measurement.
{"formula": "Pd3Pt5", "space_group": "P4/mmm", "property": "plasma frequency and Fermi velocity", "method": {"name": "r²SCAN", "program": "The DFT code and BoltzTraP2 26.3.1", "known_error": "In our tests on 28 metals, its plasma frequencies missed the measured ones by 13% in the median and were mostly too high, most of all in the magnets Fe and FeSn, at 1.7 and 2.6 times the measured."}, "notes": ["BoltzTraP2 interpolated the bands from 7350 irreducible k-points. The sums over the Fermi surface are at 300 K, without spin–orbit coupling. The plasma frequency is Drude's, unscreened. All electrons are taken to have one mean free path λ, which isn't calculated. Correlations that make electrons heavier are left out.", "These are the figures of the magnetic order that is given, and can change much with that order."], "caution": "The crystal's structure or ground state is in some doubt; see the notes after the results.", "structure": {"cell": {"a": 2.771, "c": 15.78}, "sites": [["Pd", "1a", 0, 0, 0], ["Pd", "2h", 0.5, 0.5, 0.3753], ["Pt", "1b", 0, 0, 0.5], ["Pt", "2g", 0, 0, 0.2506], ["Pt", "2h", 0.5, 0.5, 0.1249]], "relaxed_in": "r²SCAN", "starting_structure": "a calculated one from the Alexandria database"}, "values": {"plasma_frequency_eV": 6.95, "rms_fermi_velocity_1e5_m_per_s": 4.17, "resistivity_times_mean_free_path_1e-16_ohm_m2": 5.21, "lowest_plasma_frequency_eV": 6.57, "highest_plasma_frequency_eV": 7.13, "resistivity_times_mean_free_path_along_best_axis_1e-16_ohm_m2": 4.9, "resistivity_times_mean_free_path_along_worst_axis_1e-16_ohm_m2": 5.95, "spin_polarisation_of_current_percent": -4}, "ground_state": {"method": "r²SCAN", "program": "dft", "energy_above_hull_meV_per_atom": 13, "magnetic_order": "ferromagnetic", "kind_of_order_is_decided_in_this_method": false}, "notes_on_the_results": {"notes": ["The plasma frequency is 7.13 eV in the ab plane and 6.57 along c, with a root mean square of 6.95.", "The resistivity times λ is 4.90 × 10⁻¹⁶ Ω m² in the ab plane and 5.95 along c, with a harmonic mean of 5.21.", "The mean plasma frequency is 4.81 eV for the majority spin and 5.01 eV for the minority spin, which add in squares. In these sums the two spins have 0.58 and 1.02 states per eV and atom, with root-mean-square velocities of 4.80 and 3.77 × 10⁵ m/s. With one relaxation time, the current's spin polarisation is 4%, in favour of the minority spin.", "The remaining notes are on the crystal's structure and ground state.", "The crystal lies 13 meV per atom above another structure of this formula, one from Alexandria in space group R-3m.", "The magnetic order is undecided, since the lowest states are too close to rank with confidence. DFT often gives a metal weak moments that the real one lacks, so this one's may not be real.", "The ground state leaves out spin–orbit coupling, which is strong on Pt, and can change or remove the moments, and with them the order and any gap."]}, "run_times": {"this_property": ["r²SCAN single point with band energies, 34 runs (8 atoms, 784 k-points, spin-polarised): from 17 s (bands at 77 k-points) to 41 s (bands at 448 k-points) on 16 vCPUs, summing to 17 min.", "BoltzTraP2, band interpolation and Boltzmann transport, 5 runs (8 atoms): from 37 s (41 bands, 180 irreducible k-points) to 1.9 min (42 bands, 2,686 irreducible k-points) on 4 vCPUs (Intel Xeon), summing to 4.9 min.", "BoltzTraP2, band interpolation and Boltzmann transport (8 atoms, 42 bands, 7,350 irreducible k-points): 7.8 min on 32 vCPUs (AMD EPYC).", "Together these used 9.0 vCPU-hours."]}}